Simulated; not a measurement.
{"formula": "Ca2LaNbO6", "space_group": "R3", "property": "point defect", "of": {"defect": "La vacancy"}, "method": {"name": "r²SCAN supercell at one k-point, searched from several starting structures in PBEsol, corrected for its size, and set against HSE06's band edges", "program": "VASP 6.6.1, with our DFT code for the band edges and the permittivity, and pydefect 0.10.1 for the correction"}, "notes": ["Only the nearest neighbours are listed, so longer bonds may be left out.", "The remaining notes are on the crystal's structure and ground state.", "The crystal lies 60 meV per atom above another structure of this formula, one built by analogy with a form of Ca₂NdNbO₆, in space group Pc.", "In a wide-gap oxide of Ti, V, Nb, Ta, Mo or W, the gap in r²SCAN is typically 0 to 15% below the measured edge of absorption, by our tests."], "caution": "Some of these results are doubtful; see the notes after them.", "structure": {"cell": {"a": 5.771, "c": 14.967}, "sites": [["Ca", "3a", 0, 0, 0], ["Ca", "3a", 0, 0, 0.4956], ["La", "3a", 0, 0, 0.2241], ["Nb", "3a", 0, 0, 0.71], ["O", "9b", 0.0163, 0.3926, 0.4383], ["O", "9b", 0.066, 0.6712, 0.2839]], "relaxed_in": "r²SCAN", "starting_structure": "a calculated one from the Alexandria database"}, "values": {"stable_charges": null, "transition_levels": null, "formation_energy_with_fermi_level_at_valence_band_top_eV": null, "formation_energy_with_fermi_level_in_mid_gap_eV": null}, "ground_state": {"method": "r²SCAN", "program": "our DFT code", "energy_above_hull_meV_per_atom": 60, "magnetic_order": "none"}, "notes_on_the_results": {"notes": ["Charges from +3 to −3 were calculated, in a supercell of 60 atoms whose images lie 10.1 Å apart. There, at one mean-value k-point, away from Γ, VASP relaxed 47 defect structures with PBEsol, and then, with r²SCAN, the best at each charge that the defect held. A relaxation stops, often at its first step in the second functional, once it is predicted to gain under 4 meV more in the first or 8 meV in the second, and that gain is counted. One that runs out of steps may have up to 50 meV left. The size correction (after Kumagai and Oba) uses a static permittivity of 21.", "The band edges are HSE06's, by our DFT code, 5.3 eV apart. Aligned by the mean electrostatic potential, HSE06's valence-band top lies 0.71 eV below r²SCAN's, and its conduction-band bottom 0.42 eV above r²SCAN's, whose gap is 4.20 eV with the supercell's settings. Unless it is said below, a deep level stays put while those edges move, so its depth changes by that edge's shift.", "The defect's levels aren't settled, since at a charge of +3, +2 and 0 the whole cell rearranged. Started from the same rearrangement, the perfect supercell gains nothing that matters in PBEsol, so the rearrangement is the defect's own, and reaches too far for this cell.", "The study goes on without counting those runs of the defect, so none of the numbers below is settled. That leaves no calculated state at a charge of +3, +2 and 0, though one there may be stable. It may lie far lower, so any formation energy below may be far too high, and any charge beyond those that were calculated is a guess. As the Fermi level rises through the gap, the defect's charge goes from +1 to −2, then −3. (+1/−2) isn't settled: at a charge of 0, a state that holds its hole may be missing. The charge of +1 may not be stable at all, since the state at a charge of 0 may lie lower. (−2/−3) lies 1.48 eV above the valence-band top and 3.85 eV below the conduction-band bottom: its hole traps itself on a pair of O that were 2.60 Å apart. That comes from the closed shell's own orbital, counted from the band edge, which avoids the self-interaction that spreads such a carrier. This level moves with that edge, so HSE06's shift is no part of its depth.", "At a charge of −3, one Ca atom nearby moves 2.1 Å towards the site, and then has 6 O at 2.29 to 2.47 Å. At a charge of +1, one O atom nearby moves 2.1 Å, and then has 2 O at 1.46 Å. At a charge of −2 the defect has the trapped hole. It is shared by two O, which close from 2.60 to 2.22 Å and hold 43% of its orbital each.", "Formation energy, not settled: −0.25 eV with the Fermi level in mid-gap (2.13 eV at the valence-band top and −8.24 eV at the conduction-band bottom), under the conditions of growth that favour the defect most, with a chemical potential, counted from the element at 0 K, of −7.65 eV for La, in equilibrium with O₂ gas at 1000 K and 1 bar, solid CaO from the Materials Project, solid Ca₄Nb₂O₉ from the Materials Project and solid La₃NbO₇ from the Materials Project. Under the conditions that favour it least, it costs 4.98 eV more. Where the energy is below zero, the defect would form until it had moved the Fermi level. These energies put the crystal 56 meV per atom above its competing phases of other formulas, so it is taken as level with them, which narrows the chemical potentials' range or fixes them.", "At a charge of −2 the defect can capture an electron from the conduction-band bottom, which frees 3.85 eV. Its luminescence isn't settled, since its levels aren't, so these numbers are only for information. The atoms then move, by 5.3 amu^½ Å in mass-weighted distance, and give 1.51 eV to phonons, so the emission peaks at 2.34 eV. Of that relaxation, 0.42 eV is the correction for the cell's size, mostly for the ions' polarisation beyond it. The motion and its forces are only those within the cell. By the forces that set off that motion, the phonons' mean energy is 61 meV, and so the Huang–Rhys factor is 25. That makes the band 0.71 eV wide at half its height in the cold, and 0.78 eV at 300 K. The two states' parabolas cross 0.91 eV up, which is the classical barrier to capture without light. Any error in HSE06's gap passes into these energies.", "At a charge of +3, +2, +1, 0 and −1 at least one starting structure didn't settle, or rearranged the whole cell, and is left out. At a charge of −1 or above, the vacancy's holes can bond the anions around it in many ways. So further starting structures brought those anions together, or moved one towards the empty site. The most promising new structures, if any, were also relaxed in r²SCAN, and count where it finds them clearly lower. A still lower one isn't ruled out.", "These further numbers aren't settled. States at a charge of +3, +2 and 0 aren't counted, since the whole cell rearranged. If they are counted, then by r²SCAN's own states, at +3, +2, +1, 0, −1 and −3, without the trapped one, (+3/+2) lies 0.18 eV above the valence-band top, (+2/+1) lies 1.13 eV above the valence-band top, (+1/0) lies 1.35 eV above the valence-band top, (0/−3) lies 1.42 eV above the valence-band top and the metastable (0/−1) lies 1.68 eV above the valence-band top."], "on_the_method": {"known_error": "This sort of defect wasn't checked systematically, but donors' levels deeper than 0.1 eV were 0.4 eV from measured ones on average, and anion vacancies' 0.6 eV; formation energies were 0.5 eV off for Schottky and Frenkel pairs, nearly all in halides, and a like calculation of neutral oxygen vacancies was 0.8 eV off."}}, "run_times": {"this_property": ["Our DFT code, r²SCAN single point (10 atoms, 4×4×4 k-mesh): 8 s on 4 vCPUs (AMD EPYC).", "Our DFT code, HSE06 single point with band energies (10 atoms, 50 k-points, bands at 6 k-points): 46 s on 16 vCPUs (AMD EPYC).", "Our DFT code, r²SCAN single point with band energies (10 atoms, 5×5×5 k-mesh, bands at 4 k-points): 9 s on 4 vCPUs (AMD EPYC).", "Our DFT code, r²SCAN DFPT Γ-point phonons, permittivity and Born charges with their ground state (10 atoms, 4×4×4 k-mesh, further k-points of its own for the field's response): 19 s on 16 vCPUs (AMD EPYC).", "pydefect, finite-size charge corrections, 56 runs: 2 to 4 s each on 4 vCPUs, summing to 2.3 min.", "Its runs, timed or not, include those on the perfect crystal, and any on an element, but not those behind its hull of competing phases."]}}